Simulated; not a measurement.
{"series": "Ions by the loss of OH2 from M(CO)3(OH2), in the gas", "what_changes": "the central atom, M", "about": "These values are gathered from the members' own records, and the series may have further members that aren't given here. A pair of members is compared in the methods that have both. The methods disagree on it if two put it in opposite orders, each by more than any stated margin, and it's otherwise too close to tell if one is within that margin. Signs are counted likewise. A percentage is null where the mean size is within the margin. Agreement between methods doesn't show that they're right.", "quantities": [{"quantity": "the threshold at 0 K of dissociative ionisation, in eV", "methods_and_checks": ["A threshold is the least energy that an electron has to bring for the parts at rest, with no barrier or resonance calculated, and a negative one means that the step gives out energy. Single points in PySCF, in a triple-zeta basis with diffuse functions (quadruple zeta for CCSD(T)), on ωB97X-D3(BJ) structures, with a shared spin–orbit shift and, unless the value is vertical, zero-point energy. A member may never have been made. Each ion has the lowest form that any start reached. Other isomers weren't searched for, and may lie lower. The check that follows covers only the members that are marked as within it. On 16 measured thresholds of dissociative ionisation (of halomethanes, three hydrides and three carbonyls), ωB97M-V is off by a mean of 0.25 eV (2.1%), which passes the limit of 3% that was set beforehand, as do its trends."], "members": [{"member": "e⁻ + Fe(CO)3(OH2) → Fe(CO)3⁺ + H2O + 2 e⁻", "note": "ωB97M-V is 0.68 eV from CCSD(T) for this value, so the main value is unsure. CCSD(T) is unsure, since its triples move it by 0.89 eV for this value. Its own record has more doubts.", "ωB97M-V": 7.38, "PBE0-D3(BJ)": 7.8, "r²SCAN-D4": 8.7, "B2GP-PLYP-D3(BJ)": 7.62, "CCSD(T)": 8.06}, {"member": "e⁻ + Ru(CO)3(OH2) → Ru(CO)3⁺ + H2O + 2 e⁻", "note": "ωB97M-V is 0.45 eV from CCSD(T) for this value, so the main value is unsure. CCSD(T) is unsure, since its triples move it by 0.60 eV for this value.", "ωB97M-V": 8.07, "PBE0-D3(BJ)": 8.4, "r²SCAN-D4": 8.71, "B2GP-PLYP-D3(BJ)": 8.83, "CCSD(T)": 8.52}, {"member": "e⁻ + Ni(CO)3(OH2) → Ni(CO)3⁺ + H2O + 2 e⁻", "note": "ωB97M-V is 0.78 eV from CCSD(T) for this value, so the main value is unsure. CCSD(T) is unsure, since its triples move it by 1.35 eV for this value. Its own record has more doubts.", "ωB97M-V": 7.74, "PBE0-D3(BJ)": 8.04, "r²SCAN-D4": 9.01, "B2GP-PLYP-D3(BJ)": 9.99, "CCSD(T)": 8.53}], "agreement": {"margin": 0.05, "all methods": {"on_each_member's_sign": {"agree": 3, "disagree": 0}, "on_each_pair's_order": {"agree": 1, "disagree": 1, "too_close_to_tell": 1}}, "PBE0-D3(BJ) against ωB97M-V": {"on_each_member's_sign": {"agree": 3, "disagree": 0}, "on_each_pair's_order": {"agree": 3, "disagree": 0}, "mean_difference": 0.35, "mean_absolute_difference_as_percent_of_the_mean_size": 4.5, "mean_absolute_difference_in_changes_between_members_as_percent_of_their_mean_size": 17.4}, "r²SCAN-D4 against ωB97M-V": {"on_each_member's_sign": {"agree": 3, "disagree": 0}, "on_each_pair's_order": {"agree": 1, "disagree": 1, "too_close_to_tell": 1}, "mean_difference": 1.08, "mean_absolute_difference_as_percent_of_the_mean_size": 13.9, "mean_absolute_difference_in_changes_between_members_as_percent_of_their_mean_size": 98.6}, "B2GP-PLYP-D3(BJ) against ωB97M-V": {"on_each_member's_sign": {"agree": 3, "disagree": 0}, "on_each_pair's_order": {"agree": 2, "disagree": 1}, "mean_difference": 1.08, "mean_absolute_difference_as_percent_of_the_mean_size": 14.0, "mean_absolute_difference_in_changes_between_members_as_percent_of_their_mean_size": 291.3}, "CCSD(T) against ωB97M-V": {"on_each_member's_sign": {"agree": 3, "disagree": 0}, "on_each_pair's_order": {"agree": 2, "disagree": 0, "too_close_to_tell": 1}, "mean_difference": 0.64, "mean_absolute_difference_as_percent_of_the_mean_size": 8.3, "mean_absolute_difference_in_changes_between_members_as_percent_of_their_mean_size": 49.3}}}, {"quantity": "the threshold at 0 K of dissociative attachment, with the electron on what remains, in eV", "methods_and_checks": ["A threshold is the least energy that an electron has to bring for the parts at rest, with no barrier or resonance calculated, and a negative one means that the step gives out energy. Single points in PySCF, in a triple-zeta basis with diffuse functions (quadruple zeta for CCSD(T)), on ωB97X-D3(BJ) structures, with a shared spin–orbit shift and, unless the value is vertical, zero-point energy. A member may never have been made. Each ion has the lowest form that any start reached. Other isomers weren't searched for, and may lie lower. Thresholds of attachment aren't checked against measurements."], "members": [{"member": "e⁻ + Fe(CO)3(OH2) → Fe(CO)3⁻ + H2O", "note": "The methods disagree on the spin of Fe(CO)3⁻: the quartet is lower in B2GP-PLYP-D3(BJ), by up to 0.21 eV. The relaxed Fe(CO)3⁻ is taken as the doublet in every method. In the reference determinant of CCSD(T), Fe(CO)3(OH2) is a mixture of spins (⟨S²⟩ is 2.55, against 2.00 for a pure triplet), which makes CCSD(T) and B2GP-PLYP-D3(BJ) less sure. Its own record has more doubts.", "ωB97M-V": -0.6, "PBE0-D3(BJ)": -0.82, "r²SCAN-D4": -1.05, "B2GP-PLYP-D3(BJ)": -1.18, "CCSD(T)": -0.85}, {"member": "e⁻ + Ru(CO)3(OH2) → Ru(CO)3⁻ + H2O", "ωB97M-V": -0.67, "PBE0-D3(BJ)": -0.88, "r²SCAN-D4": -0.98, "B2GP-PLYP-D3(BJ)": -0.96, "CCSD(T)": -0.8}, {"member": "e⁻ + Ni(CO)3(OH2) → Ni(CO)3⁻ + H2O", "note": "In the reference determinant of B2GP-PLYP-D3(BJ), Ni(CO)3⁻ is a mixture of spins (⟨S²⟩ is 0.99, against 0.75 for a pure doublet), which makes B2GP-PLYP-D3(BJ) less sure.", "ωB97M-V": -0.71, "PBE0-D3(BJ)": -1.01, "r²SCAN-D4": -1.11, "B2GP-PLYP-D3(BJ)": -0.45, "CCSD(T)": -0.73}], "agreement": {"margin": 0.05, "all methods": {"on_each_member's_sign": {"agree": 3, "disagree": 0}, "on_each_pair's_order": {"agree": 0, "disagree": 3}}, "PBE0-D3(BJ) against ωB97M-V": {"on_each_member's_sign": {"agree": 3, "disagree": 0}, "on_each_pair's_order": {"agree": 2, "disagree": 0, "too_close_to_tell": 1}, "mean_difference": -0.243, "mean_absolute_difference_as_percent_of_the_mean_size": 36.9, "mean_absolute_difference_in_changes_between_members_as_percent_of_their_mean_size": 81.8}, "r²SCAN-D4 against ωB97M-V": {"on_each_member's_sign": {"agree": 3, "disagree": 0}, "on_each_pair's_order": {"agree": 1, "disagree": 1, "too_close_to_tell": 1}, "mean_difference": -0.387, "mean_absolute_difference_as_percent_of_the_mean_size": 58.6, "mean_absolute_difference_in_changes_between_members_as_percent_of_their_mean_size": 127.3}, "B2GP-PLYP-D3(BJ) against ωB97M-V": {"on_each_member's_sign": {"agree": 3, "disagree": 0}, "on_each_pair's_order": {"agree": 0, "disagree": 2, "too_close_to_tell": 1}, "mean_difference": -0.203, "mean_absolute_difference_as_percent_of_the_mean_size": 57.1, "mean_absolute_difference_in_changes_between_members_as_percent_of_their_mean_size": 763.6}, "CCSD(T) against ωB97M-V": {"on_each_member's_sign": {"agree": 3, "disagree": 0}, "on_each_pair's_order": {"agree": 0, "disagree": 1, "too_close_to_tell": 2}, "mean_difference": -0.133, "mean_absolute_difference_as_percent_of_the_mean_size": 20.2, "mean_absolute_difference_in_changes_between_members_as_percent_of_their_mean_size": 209.1}}}]}